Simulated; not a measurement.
{"formula": "Ga2O3", "crystal": "α-Ga2O3", "space_group": "R-3c", "property": "how much a point defect lowers the lattice thermal conductivity", "of": {"defect": "Zn on Ga's site", "site": "12c (0, 0, 0.1448)", "charge": 1, "unpaired_electrons": 2, "guest's_distance_from_that_site_in_r²SCAN_Å": 0.03, "masses_amu": {"Zn": 65.4, "Ga": 69.7}, "1e20_per_cm3_as_percent_of_the_atoms": 0.097}, "series": ["Defects on Ga's site in α-Ga2O3, at a charge of +1, as scatterers of heat", "Zn on Ga's site in α-Ga2O3, at each charge, as a scatterer of heat", "Zn on Ga's site in different crystals, at a charge of +1, as a scatterer of heat"], "method": {"programs": "VASP 6.6.1 for the forces, phono3py 4.13 for three-phonon scattering and the Boltzmann equation, FourPhonon 1.3 for four-phonon scattering, and our own scripts for the sum over the three lowest branches, isotope scattering (by Tamura's formula), relaxations, force constants and T-matrix", "steps": ["The defect's spin and starting structure were taken from a separate search of ours in VASP, among several structures.", "It was relaxed in r²SCAN in supercells of 80 and 160 sites, and from r²SCAN's structure in HSE06 and in PBEsol in 80, each at that method's own lattice constants, in a uniform background charge, with its spin held. Its distances and stretching constants are given for the large supercell in r²SCAN, and for the small one in the other two. ", "In each of those, force constants were calculated for the guest and its first neighbours, and for any far-moved or spin-bearing atoms and their neighbours, by moves of ±0.02 Å, with symmetry used for equivalent atoms. In r²SCAN's small supercell that was done for the nearest 11 atoms, out to about the second neighbours, and every method takes the outer ones' part from there. HSE06 and PBEsol take the change from the small supercell to the large one from r²SCAN. Further out, to about 8 Å, the change in the force constants comes from the defect's strain and the pure crystal's third-order constants.", "Each phonon's rate of scattering is the T-matrix's, which holds to all orders for one defect in an endless crystal (after Mingo and others, 2010). It's averaged over the defect's orientations, multiplied by the concentration, and added to the phonon's other rates. A rate that is given for a frequency is a weighted mean over the phonons within about 12% of it, each scaled to it as the fourth power (or within about 20% and as the square, for the pure crystal's). So near a sharp resonance it can be far from the rate at that very frequency. Mass and bonds interfere, so their separate parts don't add up to the whole. A resonance here is a frequency at which one scattering channel's phase shift rises through an odd multiple of π/2, where that channel scatters as strongly as it can. It may be sharp or very broad, and is counted only if the shift goes on by at least 0.1π before it falls back. The shifts are found with the crystal's spectrum smoothed over about 0.2% of its highest frequency, so a resonance that needs a sharper feature of that spectrum, such as a flat band's edge, isn't counted. In 200 tests on coarser grids of frequencies and wavevectors, 96% gave the same result within 3%. In the others the lowest resonance moved by up to 60%, or was found on only one grid.", "The pure crystal was relaxed in each method, at 0 K and with no thermal expansion. HSE06's was relaxed in r²SCAN with the hybrid's change in the forces and stress added, as found in a supercell of 80 atoms.", "Its harmonic force constants come from moving each atom by ±0.02 Å, in r²SCAN in a supercell of 160 atoms. HSE06's and PBEsol's are those, plus the method's own difference from r²SCAN in 80 atoms. Each supercell has one k-point, away from Γ, and a cutoff of 420 eV. The dipoles' long-range part has VASP's Born charges in PBEsol, and the electronic permittivity in r²SCAN from our DFT code. It's multiplied by 1.05 in HSE06 and 0.90 in PBEsol, as fitted to their distant force constants.", "Its third- and fourth-order constants were fitted to the forces in small, randomly shaken supercells, in r²SCAN and in PBEsol. HSE06 has no fit of its own. It takes r²SCAN's, with the third order multiplied by 0.96, the ratio of the two methods' cubic forces in one shaken supercell.", "The conductivity is the lattice's alone, with three-phonon, four-phonon and natural isotope scattering, and is a mean over directions unless one is named. Relaxation times were summed over a mesh of 2,535 wavevectors, except in the three lowest branches, which our own script summed over 6,000 distinct ones that crowd towards Γ. There the three- and four-phonon rates are interpolated, with the three-phonon ones near Γ calculated on meshes two and four times as fine. For longer waves than were calculated, both are taken to fall as the square of the frequency. What the full solution of the Boltzmann equation adds to the relaxation times' result was taken from a mesh of 441 wavevectors, and the tunnelling between branches was added."], "known_error": "This method missed our pass mark against measurements at 300 K. For 11 impurities that give few free carriers, r²SCAN's added thermal resistivity is typically off by a factor of 1.6, either way, where the mark was 1.5. The worst three are off by 2.5 to 3, and the conductivity itself typically by 22%. Of 21 pairs of their samples that differ clearly, 15 are in the right order. A twelfth impurity gave no result. No oxide is in that check. It's much worse for dopants that give free carriers. For five in Si, 3C-SiC and GaN, the measured added resistivity is typically four times r²SCAN's, and can be far more, probably because the carriers' own scattering is left out. So these values aren't those of a crystal with that many free carriers. The change in the force constants is cut off beyond the nearest atoms, in every method alike. Against r²SCAN's own forces for a frozen sound wave, on ten dopants, that put the bonds' part of the scattering off by about 10% in the middle of the acoustic band, and by a typical factor of 1.5 (2.7 at worst) at the lowest frequencies tested, either way. Against published calculations of 12 defects, r²SCAN's added resistivity is within 40% for nine. For three shallow dopants it's about two to four times smaller than theirs, which we haven't explained."}, "results": {"r²SCAN": {"mean_conductivity_at_300_K_without_free_carriers_W_per_m_K": {"pure": 16.2, "1e17 per cm³": 16.2, "1e18 per cm³": 16.2, "1e19 per cm³": 16.1, "1e20 per cm³": 15.1, "1e21 per cm³": 10.8}, "defects_per_cm3_that_lower_it_by": {"a tenth": 1.6e+20, "half": "over 1e21"}, "with_1e20_defects_per_cm3": {"fall_at_300_K_percent": 6.8, "added_thermal_resistivity_at_300_K_m_K_per_kW": 4.5, "conductivity_at_300_K_with_part_of_the_scattering_W_per_m_K": {"the change of mass alone": 16.2, "the change of the bonds alone": 15.1}, "other_conductivities_W_per_m_K": {"across c, at 300 K": {"pure": 16.4, "with_defects": 15.4}, "along c, at 300 K": {"pure": 15.7, "with_defects": 14.5}, "at 200 K": {"pure": 28.0, "with_defects": 24.8}, "at 400 K": {"pure": 11.6, "with_defects": 11.0}, "at 600 K": {"pure": 7.45, "with_defects": 7.24}, "with boundaries that limit free paths to 20 nm, at 300 K": {"pure": 5.98, "with_defects": 5.58}, "with boundaries that limit free paths to 100 nm, at 300 K": {"pure": 9.24, "with_defects": 8.5}, "with boundaries that limit free paths to 1000 nm, at 300 K": {"pure": 13.1, "with_defects": 12.1}}, "below_which_half_of_the_heat_is_carried_by_relaxation_times_at_300_K": {"frequency_THz": {"pure": 2.6}, "free_path_nm": {"pure": 65}}, "mean_scattering_rates_of_phonons_at_300_K_per_ns": {"1.5 THz": {"by_the_defects": 1.0, "by_their_mass_alone": 0.00097, "by_their_bonds_alone": 1.0, "in_the_pure_crystal": 40}, "2 THz": {"by_the_defects": 3.2, "by_their_mass_alone": 0.0034, "by_their_bonds_alone": 3.2, "in_the_pure_crystal": 70}, "3 THz": {"by_the_defects": 24, "by_their_mass_alone": 0.025, "by_their_bonds_alone": 25, "in_the_pure_crystal": 180}, "4 THz": {"by_the_defects": 58, "by_their_mass_alone": 0.17, "by_their_bonds_alone": 58, "in_the_pure_crystal": 370}, "6 THz": {"by_the_defects": 50, "by_their_mass_alone": 0.4, "by_their_bonds_alone": 50, "in_the_pure_crystal": 420}, "8 THz": {"by_the_defects": 120, "by_their_mass_alone": 0.55, "by_their_bonds_alone": 130, "in_the_pure_crystal": 850}}}, "lowest_resonance": {"frequency_THz": 4.2}, "the_guest's_neighbours": [{"to": "3 O", "distance_Å": 1.97, "stretching_constant_eV_per_Å2": 5.1}, {"to": "3 O", "distance_Å": 2.09, "stretching_constant_eV_per_Å2": 1.8}], "Ga's_neighbours_in_the_pure_crystal": [{"to": "3 O", "distance_Å": 1.93, "stretching_constant_eV_per_Å2": 6.8}, {"to": "3 O", "distance_Å": 2.07, "stretching_constant_eV_per_Å2": 1.5}], "principal_stiffnesses_against_moving_that_atom_alone_eV_per_Å2": {"Zn": [11.4, 14.6, 14.6], "Ga in the pure crystal": [15.2, 19.5, 19.5]}}, "HSE06": {"mean_conductivity_at_300_K_without_free_carriers_W_per_m_K": {"pure": 14.6, "1e17 per cm³": 14.6, "1e18 per cm³": 14.5, "1e19 per cm³": 14.3, "1e20 per cm³": 12.5, "1e21 per cm³": 7.54}, "defects_per_cm3_that_lower_it_by": {"a tenth": 6.4e+19, "half": "over 1e21"}, "with_1e20_defects_per_cm3": {"fall_at_300_K_percent": 14, "added_thermal_resistivity_at_300_K_m_K_per_kW": 11, "conductivity_at_300_K_with_part_of_the_scattering_W_per_m_K": {"the change of mass alone": 14.6, "the change of the bonds alone": 12.5}, "other_conductivities_W_per_m_K": {"across c, at 300 K": {"pure": 14.7, "with_defects": 12.7}, "along c, at 300 K": {"pure": 14.4, "with_defects": 12.2}, "at 200 K": {"pure": 24.8, "with_defects": 19.3}, "at 400 K": {"pure": 10.4, "with_defects": 9.4}, "at 600 K": {"pure": 6.83, "with_defects": 6.41}, "with boundaries that limit free paths to 20 nm, at 300 K": {"pure": 5.68, "with_defects": 5.11}, "with boundaries that limit free paths to 100 nm, at 300 K": {"pure": 8.57, "with_defects": 7.36}, "with boundaries that limit free paths to 1000 nm, at 300 K": {"pure": 11.9, "with_defects": 10.1}}, "below_which_half_of_the_heat_is_carried_by_relaxation_times_at_300_K": {"frequency_THz": {"pure": 2.6}, "free_path_nm": {"pure": 58}}, "mean_scattering_rates_of_phonons_at_300_K_per_ns": {"1.5 THz": {"by_the_defects": 3.1, "by_their_mass_alone": 0.001, "by_their_bonds_alone": 3.1, "in_the_pure_crystal": 47}, "2 THz": {"by_the_defects": 11, "by_their_mass_alone": 0.0036, "by_their_bonds_alone": 12, "in_the_pure_crystal": 82}, "3 THz": {"by_the_defects": 94, "by_their_mass_alone": 0.027, "by_their_bonds_alone": 98, "in_the_pure_crystal": 220}, "4 THz": {"by_the_defects": 83, "by_their_mass_alone": 0.19, "by_their_bonds_alone": 83, "in_the_pure_crystal": 420}, "6 THz": {"by_the_defects": 84, "by_their_mass_alone": 0.4, "by_their_bonds_alone": 84, "in_the_pure_crystal": 470}, "8 THz": {"by_the_defects": 120, "by_their_mass_alone": 0.53, "by_their_bonds_alone": 120, "in_the_pure_crystal": 980}}}, "lowest_resonance": {"frequency_THz": 3.3}, "the_guest's_neighbours": [{"to": "3 O", "distance_Å": 1.96}, {"to": "1 O", "distance_Å": 2.06}, {"to": "1 O", "distance_Å": 2.08}, {"to": "1 O", "distance_Å": 2.32}], "Ga's_neighbours_in_the_pure_crystal": [{"to": "3 O", "distance_Å": 1.92, "stretching_constant_eV_per_Å2": 6.3}, {"to": "3 O", "distance_Å": 2.08, "stretching_constant_eV_per_Å2": 1.1}], "principal_stiffnesses_against_moving_that_atom_alone_eV_per_Å2": {"Zn": [9.4, 13.9, 15.5], "Ga in the pure crystal": [14.7, 19.1, 19.1]}}, "PBEsol": {"mean_conductivity_at_300_K_without_free_carriers_W_per_m_K": {"pure": 15.1, "1e17 per cm³": 15.1, "1e18 per cm³": 15.1, "1e19 per cm³": 15.0, "1e20 per cm³": 14.0, "1e21 per cm³": 9.79}, "defects_per_cm3_that_lower_it_by": {"a tenth": 1.4e+20, "half": "over 1e21"}, "with_1e20_defects_per_cm3": {"fall_at_300_K_percent": 7.5, "added_thermal_resistivity_at_300_K_m_K_per_kW": 5.4, "conductivity_at_300_K_with_part_of_the_scattering_W_per_m_K": {"the change of mass alone": 15.1, "the change of the bonds alone": 13.9}, "other_conductivities_W_per_m_K": {"across c, at 300 K": {"pure": 15.4, "with_defects": 14.4}, "along c, at 300 K": {"pure": 14.4, "with_defects": 13.2}, "at 200 K": {"pure": 26.0, "with_defects": 22.8}, "at 400 K": {"pure": 10.8, "with_defects": 10.2}, "at 600 K": {"pure": 6.99, "with_defects": 6.77}, "with boundaries that limit free paths to 20 nm, at 300 K": {"pure": 5.72, "with_defects": 5.33}, "with boundaries that limit free paths to 100 nm, at 300 K": {"pure": 8.75, "with_defects": 8.0}, "with boundaries that limit free paths to 1000 nm, at 300 K": {"pure": 12.3, "with_defects": 11.2}}, "below_which_half_of_the_heat_is_carried_by_relaxation_times_at_300_K": {"frequency_THz": {"pure": 2.5}, "free_path_nm": {"pure": 62}}, "mean_scattering_rates_of_phonons_at_300_K_per_ns": {"1.5 THz": {"by_the_defects": 1.5, "by_their_mass_alone": 0.0011, "by_their_bonds_alone": 1.5, "in_the_pure_crystal": 43}, "2 THz": {"by_the_defects": 4.7, "by_their_mass_alone": 0.004, "by_their_bonds_alone": 4.8, "in_the_pure_crystal": 75}, "3 THz": {"by_the_defects": 49, "by_their_mass_alone": 0.031, "by_their_bonds_alone": 51, "in_the_pure_crystal": 200}, "4 THz": {"by_the_defects": 60, "by_their_mass_alone": 0.24, "by_their_bonds_alone": 60, "in_the_pure_crystal": 380}, "6 THz": {"by_the_defects": 54, "by_their_mass_alone": 0.42, "by_their_bonds_alone": 55, "in_the_pure_crystal": 420}, "8 THz": {"by_the_defects": 120, "by_their_mass_alone": 0.54, "by_their_bonds_alone": 120, "in_the_pure_crystal": 940}}}, "lowest_resonance": {"frequency_THz": 3.9}, "the_guest's_neighbours": [{"to": "3 O", "distance_Å": 1.98, "stretching_constant_eV_per_Å2": 5.0}, {"to": "3 O", "distance_Å": 2.1, "stretching_constant_eV_per_Å2": 1.6}], "Ga's_neighbours_in_the_pure_crystal": [{"to": "3 O", "distance_Å": 1.93, "stretching_constant_eV_per_Å2": 6.1}, {"to": "3 O", "distance_Å": 2.08, "stretching_constant_eV_per_Å2": 1.3}], "principal_stiffnesses_against_moving_that_atom_alone_eV_per_Å2": {"Zn": [10.4, 13.8, 13.8], "Ga in the pure crystal": [13.8, 18.0, 18.0]}}}, "agreement": "At 300 K, 1e20 of these defects per cm³ lower the mean conductivity by 6.8% in r²SCAN, 14% in HSE06 and 7.5% in PBEsol. So the methods disagree on the added resistivity, whose largest value is 2.50 times the smallest. Beside that of the Ga that it replaces, the guest's mean stiffness is 25% lower in r²SCAN, 27% lower in HSE06 and 24% lower in PBEsol. In every method the change of the bonds alone scatters more than that of mass. The lowest resonance is at 4.2 THz in r²SCAN, 3.3 THz in HSE06 and 3.9 THz in PBEsol.", "structure": {"host": {"cell_in_Å": {"r²SCAN": {"a": 4.996, "c": 13.465}, "HSE06": {"a": 4.986, "c": 13.454}, "PBEsol": {"a": 5.004, "c": 13.452}}, "sites_in_r²SCAN": [["Ga", "12c", 0.0, 0.0, 0.1448], ["O", "18e", 0.3033, 0.0, 0.25]], "starting_structure": "a measured one from the Crystallography Open Database"}, "the_guest's_place_in_r²SCAN_as_fractions_of_the_cell": [0.0, 0.0, 0.147], "nearby_atoms_in_r²SCAN_in_Å_from_the_guest_with_x_along_a_and_y_in_the_plane_of_a_and_b": [["Zn", 0.0, 0.0, 0.0], ["O", 0.77, -1.6, -0.85], ["O", 1.0, 1.47, -0.85], ["O", -1.78, 0.13, -0.85], ["O", 1.53, 0.01, 1.43], ["O", -0.78, 1.32, 1.42], ["O", -0.75, -1.33, 1.42], ["Ga", 0.0, 0.0, 2.84], ["Ga", -2.51, 1.45, 0.55], ["Ga", 0.0, -2.9, 0.55], ["Ga", 2.51, 1.45, 0.55]]}, "notes": {"on all the methods": ["These values are for this defect alone, spread at random, with no clusters or precipitates. The higher concentrations may be far more than the crystal can dissolve.", "A charged defect comes with free carriers or with other defects that balance its charge, and their own scattering is left out, as is any heat that carriers conduct. For a shallow dopant, the free carriers can scatter more than the dopant does.", "The charge's pull on the ions is included only within the supercell. In 16 tests in r²SCAN, carrying it on to 11 Å by Coulomb's law typically raised the added resistivity by about 10% (from −4 to +21%), so it's probably a little low here, unless other charges screen that pull. The rates at the lowest frequencies typically rose by half, and at most nearly threefold, while some others fell. In 56 more tests it moved the lowest resonance by over 10% in about a tenth, and at most by a factor of two.", "Scattering by the defect's spin, or by its hopping between equivalent distortions, is left out.", "Spin–orbit coupling is left out.", "In r²SCAN, the added resistivity at 1e20 per cm³ changes by 1.1% without the finest mesh of wavevectors, by relaxation times, and by 38% if the second neighbours' own force constants come from the strain alone. So the change in the bonds reaches far, and some of it probably lies beyond the atoms that were moved.", "One of the pure crystal's shear moduli can be found from its long waves in two ways, which elasticity requires to agree. As speeds of sound, they differ by 13% in r²SCAN, probably from errors in the supercell's most distant force constants. ", "The pure crystal's own force constants and scattering rates were calculated once beforehand, in 842 core-hours, which the runs below leave out.", "VASP prints its BRMIX warning once in a charged cell's first, rough run, since that starts from neutral atoms' density. That one is harmless."], "on r²SCAN": ["Its highest filled level lies only 0.33 eV below the lowest empty one of that spin. The force constants are sensitive to that gap, and phonons may also scatter by exciting the electrons, which is left out."], "on PBEsol": ["Its highest filled level lies only 0.15 eV below the lowest empty one of that spin. The force constants are sensitive to that gap, and phonons may also scatter by exciting the electrons, which is left out."]}, "run_times": ["r²SCAN relaxation in VASP, 2 runs (80 atoms): 436 to 2,420 s each on 16 vCPUs (AMD EPYC).", "r²SCAN force constants in VASP, 5 runs (80 atoms): 1,471 to 2,032 s each on 16 vCPUs (AMD EPYC).", "the change in the force constants, and the supercell's stability, 4 runs: 2 s each on 4 vCPUs (AMD EPYC, Intel Xeon).", "r²SCAN relaxation in VASP, 2 runs (160 atoms): 890 to 5,326 s each on 32 vCPUs (Intel Xeon).", "r²SCAN force constants in VASP, 3 runs (160 atoms): 2,909 to 4,984 s each on 32 vCPUs (AMD EPYC, Intel Xeon).", "the T-matrix, and the Boltzmann equation in phono3py, 3 runs: 150 to 240 s each on 16 vCPUs (AMD EPYC, Intel Xeon).", "the scattering's phase shifts, for any resonances, 3 runs: 55 to 101 s each on 16 vCPUs (AMD EPYC, Intel Xeon).", "HSE06 relaxation in VASP, 6 runs (80 atoms): 1,649 to 3,136 s each on 32 vCPUs (AMD EPYC, Intel Xeon).", "HSE06 single point, with the orbitals' phases, in VASP (80 atoms): 838 s on 32 vCPUs (Intel Xeon).", "HSE06 force constants in VASP, 10 runs (80 atoms): 3,480 to 7,325 s each on 32 vCPUs (AMD EPYC, Intel Xeon).", "PBEsol relaxation in VASP (80 atoms): 431 s on 16 vCPUs (Intel Xeon).", "PBEsol force constants in VASP (80 atoms): 2,057 s on 16 vCPUs (Intel Xeon)."]}